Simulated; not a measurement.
{"formula": "Pd8Cu2Si", "space_group": "C2/m", "property": "plasma frequency and Fermi velocity", "method": {"name": "r²SCAN", "program": "The DFT code and BoltzTraP2 26.3.1", "known_error": "In our tests on 28 metals, its plasma frequencies missed the measured ones by 13% in the median and were mostly too high, most of all in the magnets Fe and FeSn, at 1.7 and 2.6 times the measured."}, "notes": ["BoltzTraP2 interpolated the bands from 8485 irreducible k-points. The sums over the Fermi surface are at 300 K, without spin–orbit coupling. The plasma frequency is Drude's, unscreened. All electrons are taken to have one mean free path λ, which isn't calculated. Correlations that make electrons heavier are left out."], "values": {"plasma_frequency_eV": 3.66, "rms_fermi_velocity_1e5_m_per_s": 3.82, "resistivity_times_mean_free_path_1e-16_ohm_m2": 16.7, "lowest_plasma_frequency_eV": 2.74, "highest_plasma_frequency_eV": 4.07, "resistivity_times_mean_free_path_along_best_axis_1e-16_ohm_m2": 14.4, "resistivity_times_mean_free_path_along_worst_axis_1e-16_ohm_m2": 22.8}, "structure": {"cell": {"a": 13.945, "b": 4.342, "c": 5.605, "beta": 110.54}, "sites": [["Pd", "4i", 0.1182, 0, 0.4165], ["Pd", "4i", 0.1509, 0, 0.9174], ["Pd", "4i", 0.3168, 0, 0.779], ["Pd", "4i", 0.4859, 0, 0.2407], ["Cu", "4i", 0.3107, 0, 0.3172], ["Si", "2a", 0, 0, 0]], "relaxed_in": "r²SCAN", "starting_structure": "a calculated one from the Alexandria database"}, "ground_state": {"method": "r²SCAN", "program": "dft", "energy_above_hull_meV_per_atom": 58, "magnetic_order": "none"}, "notes_on_the_results": {"notes": ["The plasma frequency is 4.07 eV at 10° from a, 4.00 at 10° from the normal to the ab plane and 2.74 along b, with a root mean square of 3.66. On their own k-mesh, these sums have 0.51 states per eV and atom at the Fermi level.", "The resistivity times λ is 14.4 × 10⁻¹⁶ Ω m² at 6° from c, 15.0 at 6° from the normal to the bc plane and 22.8 along b, with a harmonic mean of 16.7."]}, "run_times": {"this_property": ["r²SCAN single point with band energies, 23 runs (11 atoms, 315 k-points): from 13 s (bands at 137 k-points) to 29 s (bands at 683 k-points) on 16 vCPUs, summing to 8.6 min.", "BoltzTraP2, band interpolation and Boltzmann transport, 4 runs (11 atoms): from 6 s (7 bands, 137 irreducible k-points) to 44 s (8 bands, 2,731 irreducible k-points) on 4 vCPUs (AMD EPYC), summing to 68 s.", "BoltzTraP2, band interpolation and Boltzmann transport (11 atoms, 8 bands, 8,485 irreducible k-points): 4.1 min on 32 vCPUs (AMD EPYC).", "Together these used 4.6 vCPU-hours."]}}